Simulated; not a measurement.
{"formula": "SrGdAuTe2Se", "space_group": "Cmcm", "property": "magnetic ground state among collinear orders", "method": {"name": "r²SCAN+rVV10", "program": "dft", "known_error": "On compounds whose moments are Gd's in our tests, it told rightly whether a magnet has a net moment or is an antiferromagnet in 74 of 88, and gave a net moment to 14 of the 68 antiferromagnets. Its competing phases and elements may have used any of our builds. Put on one zero, their energies agreed within 0.13 meV per atom in nine of ten, but about one magnetic run in fifty ended in another state."}, "notes": ["The moments are spins alone, and a site's is that within a sphere whose radius is about 0.4 of its atom's shortest bond.", "The values with spin–orbit coupling rest on a further run, with no atom moved and the spins started along c. All the others leave it out.", "Without spin–orbit coupling, a narrow gap in r²SCAN+rVV10 of a compound of Sb, Te, Hg or Tl can be too wide as well as too narrow.", "With spin–orbit coupling a gap in r²SCAN+rVV10 is usually too narrow, so it needn't be nearer the real one than the gap without."], "caution": "Some of these results are doubtful; see the notes after them.", "structure": {"cell": {"a": 4.339, "b": 14.531, "c": 10.819}, "sites": [["Sr", "4c", 0, 0.2613, 0.25], ["Gd", "4a", 0, 0, 0], ["Au", "4c", 0, 0.5262, 0.25], ["Te", "8f", 0, 0.3516, 0.5574], ["Se", "4c", 0, 0.9182, 0.25]], "relaxed_in": "r²SCAN+rVV10", "starting_structure": "a calculated one from the Open Quantum Materials Database"}, "values": {"magnetic_order": "antiferromagnetic", "kind_of_order_is_decided_in_this_method": false, "net_moment_μB_per_formula_unit": 0.0, "site_moments_μB": {"Gd": [7.0, -7.0]}, "with_spin_orbit": {"sizes_of_spin_moments_μB": {"Gd": 6.97}}, "without_it_on_the_same_k_points": {"sizes_of_spin_moments_μB": {"Gd": 7.0}}, "list_of_orders": [{"order": "spins opposed in none of the Gd–Gd pairs at 4.34 Å, all at 5.41 Å and all at 7.58 Å", "energy_meV_per_magnetic_atom": -0.5}, {"order": "spins opposed in all of the Gd–Gd pairs at 4.34 Å, none at 5.41 Å and half at 7.58 Å", "energy_meV_per_magnetic_atom": -0.5}, {"order": "the ground state's order (spins opposed in none of the Gd–Gd pairs at 4.34 Å, all at 5.41 Å and none at 7.58 Å)", "energy_meV_per_magnetic_atom": -0.4}, {"order": "spins opposed in none of the Gd–Gd pairs at 4.34 Å, half at 5.41 Å and all at 7.58 Å", "energy_meV_per_magnetic_atom": -0.4}, {"order": "parallel spins", "energy_meV_per_magnetic_atom": 0}]}, "ground_state": {"method": "r²SCAN+rVV10", "program": "dft", "energy_above_hull_meV_per_atom": 54}, "notes_on_the_results": {"notes": ["By their coarse meshes of k-points, the list's energies can be several meV off.", "The lowest orders that were compared lie within 1 meV per magnetic atom of each other, so in this method the crystal would order only below about 10 K, if at all, unless other pairs of spins couple more strongly.", "The magnetic order is undecided, since the lowest states are too close to rank with confidence. One of them has a net moment of 7.0 μB per formula unit, and the values are for another. Spins are parallel out to 4.34 Å, and opposed in all of the Gd–Gd pairs at 5.41 Å and in all at 6.93 Å. The spins form alternating (001) layers, 5.4 Å apart.", "This is the lowest state found from nine collinear starts. The list's distances and energies, per Gd, are from rougher runs with fewer k-points, on the structure relaxed from parallel spins. With the full k-points, and relaxed only where that promised a gain, this state lies 0.4 meV per Gd below parallel spins. Relaxing this order promised next to no gain, so its structure is the one to which the parallel start relaxed. The order that is lowest in the list has no final run to set against this one, so the pattern of the opposed spins is in doubt. The gap depends on the order: in r²SCAN+rVV10 and on the same k-points, another state, with a net moment of 7.0 μB per formula unit, has a gap that is 0.20 eV narrower. In the rougher runs, an opposed order at 0.0 meV per Gd has a gap in r²SCAN+rVV10 that is 0.28 eV wider than parallel spins'. The list leaves out further states, from −0.3 up."]}}